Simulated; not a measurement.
{"series": "Ions by the loss of Et from MEt2Cl, in the gas", "what_changes": "the central atom, M", "about": "These values are gathered from the members' own records, and the series may have further members that aren't given here. A pair of members is compared in the methods that have both. The methods disagree on it if two put it in opposite orders, each by more than any stated margin, and it's otherwise too close to tell if one is within that margin. Signs are counted likewise. A percentage is null where the mean size is within the margin. Agreement between methods doesn't show that they're right.", "quantities": [{"quantity": "the threshold at 0 K of dissociative attachment, with the electron on what is lost, in eV", "methods_and_checks": ["A threshold is the least energy that an electron has to bring for the parts at rest, with no barrier or resonance calculated, and a negative one means that the step gives out energy. Single points in PySCF, in a triple-zeta basis with diffuse functions (quadruple zeta for CCSD(T)), on ωB97X-D3(BJ) structures, with a shared spin–orbit shift and, unless the value is vertical, zero-point energy. A member may never have been made. Each ion has the lowest form that any start reached. Other isomers weren't searched for, and may lie lower. Thresholds of attachment aren't checked against measurements."], "members": [{"member": "e⁻ + BEt2Cl → BEtCl + C2H5⁻", "ωB97M-V": 4.65, "PBE0-D3(BJ)": 4.56, "r²SCAN-D4": 4.39, "B2GP-PLYP-D3(BJ)": 4.57, "CCSD(T)": 4.55}, {"member": "e⁻ + AlEt2Cl → AlEtCl + C2H5⁻", "ωB97M-V": 3.59, "PBE0-D3(BJ)": 3.48, "r²SCAN-D4": 3.39, "B2GP-PLYP-D3(BJ)": 3.53, "CCSD(T)": 3.51}, {"member": "e⁻ + GaEt2Cl → GaEtCl + C2H5⁻", "ωB97M-V": 3.18, "PBE0-D3(BJ)": 3.2, "r²SCAN-D4": 3.1, "B2GP-PLYP-D3(BJ)": 3.25, "CCSD(T)": 3.24}, {"member": "e⁻ + InEt2Cl → InEtCl + C2H5⁻", "ωB97M-V": 2.66, "PBE0-D3(BJ)": 2.63, "r²SCAN-D4": 2.5, "B2GP-PLYP-D3(BJ)": 2.66, "CCSD(T)": 2.65}, {"member": "e⁻ + SiEt2Cl → SiEtCl + C2H5⁻", "ωB97M-V": 2.35, "PBE0-D3(BJ)": 2.73, "r²SCAN-D4": 2.75, "B2GP-PLYP-D3(BJ)": 2.58, "CCSD(T)": 2.44}, {"member": "e⁻ + SnEt2Cl → SnEtCl + C2H5⁻", "ωB97M-V": 1.49, "PBE0-D3(BJ)": 1.65, "r²SCAN-D4": 1.63, "B2GP-PLYP-D3(BJ)": 1.52, "CCSD(T)": 1.48}], "agreement": {"margin": 0.05, "all methods": {"on_each_member's_sign": {"agree": 6, "disagree": 0}, "on_each_pair's_order": {"agree": 14, "disagree": 1}}, "PBE0-D3(BJ) against ωB97M-V": {"on_each_member's_sign": {"agree": 6, "disagree": 0}, "on_each_pair's_order": {"agree": 14, "disagree": 1}, "mean_difference": 0.055, "mean_absolute_difference_as_percent_of_the_mean_size": 4.4, "mean_absolute_difference_in_changes_between_members_as_percent_of_their_mean_size": 16.2}, "r²SCAN-D4 against ωB97M-V": {"on_each_member's_sign": {"agree": 6, "disagree": 0}, "on_each_pair's_order": {"agree": 14, "disagree": 1}, "mean_difference": -0.0267, "mean_absolute_difference_as_percent_of_the_mean_size": 6.9, "mean_absolute_difference_in_changes_between_members_as_percent_of_their_mean_size": 22.0}, "B2GP-PLYP-D3(BJ) against ωB97M-V": {"on_each_member's_sign": {"agree": 6, "disagree": 0}, "on_each_pair's_order": {"agree": 15, "disagree": 0}, "mean_difference": 0.0317, "mean_absolute_difference_as_percent_of_the_mean_size": 2.6, "mean_absolute_difference_in_changes_between_members_as_percent_of_their_mean_size": 9.8}, "CCSD(T) against ωB97M-V": {"on_each_member's_sign": {"agree": 6, "disagree": 0}, "on_each_pair's_order": {"agree": 15, "disagree": 0}, "mean_difference": -0.00833, "mean_absolute_difference_as_percent_of_the_mean_size": 2.0, "mean_absolute_difference_in_changes_between_members_as_percent_of_their_mean_size": 6.8}}}, {"quantity": "the threshold at 0 K of dissociative ionisation, in eV", "methods_and_checks": ["A threshold is the least energy that an electron has to bring for the parts at rest, with no barrier or resonance calculated, and a negative one means that the step gives out energy. Single points in PySCF, in a triple-zeta basis with diffuse functions (quadruple zeta for CCSD(T)), on ωB97X-D3(BJ) structures, with a shared spin–orbit shift and, unless the value is vertical, zero-point energy. A member may never have been made. Each ion has the lowest form that any start reached. Other isomers weren't searched for, and may lie lower. The check that follows covers only the members that are marked as within it. On 16 measured thresholds of dissociative ionisation (of halomethanes, three hydrides and three carbonyls), ωB97M-V is off by a mean of 0.25 eV (2.1%), which passes the limit of 3% that was set beforehand, as do its trends."], "members": [{"member": "e⁻ + BEt2Cl → BEtCl⁺ + C2H5 + 2 e⁻", "ωB97M-V": 10.83, "PBE0-D3(BJ)": 10.82, "r²SCAN-D4": 10.64, "B2GP-PLYP-D3(BJ)": 10.77, "CCSD(T)": 10.92}, {"member": "e⁻ + AlEt2Cl → AlEtCl⁺ + C2H5 + 2 e⁻", "ωB97M-V": 10.07, "PBE0-D3(BJ)": 10.0, "r²SCAN-D4": 9.92, "B2GP-PLYP-D3(BJ)": 10.0, "CCSD(T)": 10.15}, {"member": "e⁻ + GaEt2Cl → GaEtCl⁺ + C2H5 + 2 e⁻", "ωB97M-V": 9.79, "PBE0-D3(BJ)": 9.68, "r²SCAN-D4": 9.62, "B2GP-PLYP-D3(BJ)": 9.73, "CCSD(T)": 9.9}, {"member": "e⁻ + InEt2Cl → InEtCl⁺ + C2H5 + 2 e⁻", "ωB97M-V": 9.24, "PBE0-D3(BJ)": 9.08, "r²SCAN-D4": 8.99, "B2GP-PLYP-D3(BJ)": 9.14, "CCSD(T)": 9.29}, {"member": "e⁻ + SiEt2Cl → SiEtCl⁺ + C2H5 + 2 e⁻", "ωB97M-V": 10.48, "PBE0-D3(BJ)": 10.54, "r²SCAN-D4": 10.39, "B2GP-PLYP-D3(BJ)": 10.51, "CCSD(T)": 10.66}, {"member": "e⁻ + SnEt2Cl → SnEtCl⁺ + C2H5 + 2 e⁻", "ωB97M-V": 9.36, "PBE0-D3(BJ)": 9.24, "r²SCAN-D4": 9.08, "B2GP-PLYP-D3(BJ)": 9.26, "CCSD(T)": 9.45}], "agreement": {"margin": 0.05, "all methods": {"on_each_member's_sign": {"agree": 6, "disagree": 0}, "on_each_pair's_order": {"agree": 15, "disagree": 0}}, "PBE0-D3(BJ) against ωB97M-V": {"on_each_member's_sign": {"agree": 6, "disagree": 0}, "on_each_pair's_order": {"agree": 15, "disagree": 0}, "mean_difference": -0.0683, "mean_absolute_difference_as_percent_of_the_mean_size": 0.9, "mean_absolute_difference_in_changes_between_members_as_percent_of_their_mean_size": 12.7}, "r²SCAN-D4 against ωB97M-V": {"on_each_member's_sign": {"agree": 6, "disagree": 0}, "on_each_pair's_order": {"agree": 15, "disagree": 0}, "mean_difference": -0.188, "mean_absolute_difference_as_percent_of_the_mean_size": 1.9, "mean_absolute_difference_in_changes_between_members_as_percent_of_their_mean_size": 11.0}, "B2GP-PLYP-D3(BJ) against ωB97M-V": {"on_each_member's_sign": {"agree": 6, "disagree": 0}, "on_each_pair's_order": {"agree": 15, "disagree": 0}, "mean_difference": -0.06, "mean_absolute_difference_as_percent_of_the_mean_size": 0.7, "mean_absolute_difference_in_changes_between_members_as_percent_of_their_mean_size": 6.7}, "CCSD(T) against ωB97M-V": {"on_each_member's_sign": {"agree": 6, "disagree": 0}, "on_each_pair's_order": {"agree": 15, "disagree": 0}, "mean_difference": 0.1, "mean_absolute_difference_as_percent_of_the_mean_size": 1.0, "mean_absolute_difference_in_changes_between_members_as_percent_of_their_mean_size": 6.4}}}, {"quantity": "the threshold at 0 K of dissociative attachment, with the electron on what remains, in eV", "methods_and_checks": ["A threshold is the least energy that an electron has to bring for the parts at rest, with no barrier or resonance calculated, and a negative one means that the step gives out energy. Single points in PySCF, in a triple-zeta basis with diffuse functions (quadruple zeta for CCSD(T)), on ωB97X-D3(BJ) structures, with a shared spin–orbit shift and, unless the value is vertical, zero-point energy. A member may never have been made. Each ion has the lowest form that any start reached. Other isomers weren't searched for, and may lie lower. Thresholds of attachment aren't checked against measurements."], "members": [{"member": "e⁻ + BEt2Cl → BEtCl⁻ + C2H5", "ωB97M-V": 3.64, "PBE0-D3(BJ)": 3.66, "r²SCAN-D4": 3.5, "B2GP-PLYP-D3(BJ)": 3.65, "CCSD(T)": 3.55}, {"member": "e⁻ + AlEt2Cl → AlEtCl⁻ + C2H5", "ωB97M-V": 1.73, "PBE0-D3(BJ)": 1.66, "r²SCAN-D4": 1.61, "B2GP-PLYP-D3(BJ)": 1.73, "CCSD(T)": 1.67}, {"member": "e⁻ + GaEt2Cl → GaEtCl⁻ + C2H5", "ωB97M-V": 1.05, "PBE0-D3(BJ)": 1.06, "r²SCAN-D4": 0.94, "B2GP-PLYP-D3(BJ)": 1.1, "CCSD(T)": 1.11}, {"member": "e⁻ + InEt2Cl → InEtCl⁻ + C2H5", "ωB97M-V": 0.37, "PBE0-D3(BJ)": 0.33, "r²SCAN-D4": 0.17, "B2GP-PLYP-D3(BJ)": 0.3, "CCSD(T)": 0.34}, {"member": "e⁻ + SiEt2Cl → SiEtCl⁻ + C2H5", "ωB97M-V": 1.32, "PBE0-D3(BJ)": 1.35, "r²SCAN-D4": 1.22, "B2GP-PLYP-D3(BJ)": 1.37, "CCSD(T)": 1.33}, {"member": "e⁻ + SnEt2Cl → SnEtCl⁻ + C2H5", "ωB97M-V": 0.01, "PBE0-D3(BJ)": -0.01, "r²SCAN-D4": -0.16, "B2GP-PLYP-D3(BJ)": -0.02, "CCSD(T)": 0.0}], "agreement": {"margin": 0.05, "all methods": {"on_each_member's_sign": {"agree": 5, "disagree": 0, "too_close_to_tell": 1}, "on_each_pair's_order": {"agree": 15, "disagree": 0}}, "PBE0-D3(BJ) against ωB97M-V": {"on_each_member's_sign": {"agree": 5, "disagree": 0, "too_close_to_tell": 1}, "on_each_pair's_order": {"agree": 15, "disagree": 0}, "mean_difference": -0.0117, "mean_absolute_difference_as_percent_of_the_mean_size": 2.3, "mean_absolute_difference_in_changes_between_members_as_percent_of_their_mean_size": 3.2}, "r²SCAN-D4 against ωB97M-V": {"on_each_member's_sign": {"agree": 5, "disagree": 0, "too_close_to_tell": 1}, "on_each_pair's_order": {"agree": 15, "disagree": 0}, "mean_difference": -0.14, "mean_absolute_difference_as_percent_of_the_mean_size": 10.3, "mean_absolute_difference_in_changes_between_members_as_percent_of_their_mean_size": 3.1}, "B2GP-PLYP-D3(BJ) against ωB97M-V": {"on_each_member's_sign": {"agree": 5, "disagree": 0, "too_close_to_tell": 1}, "on_each_pair's_order": {"agree": 15, "disagree": 0}, "mean_difference": 0.00167, "mean_absolute_difference_as_percent_of_the_mean_size": 2.6, "mean_absolute_difference_in_changes_between_members_as_percent_of_their_mean_size": 3.8}, "CCSD(T) against ωB97M-V": {"on_each_member's_sign": {"agree": 5, "disagree": 0, "too_close_to_tell": 1}, "on_each_pair's_order": {"agree": 15, "disagree": 0}, "mean_difference": -0.02, "mean_absolute_difference_as_percent_of_the_mean_size": 3.2, "mean_absolute_difference_in_changes_between_members_as_percent_of_their_mean_size": 4.4}}}]}